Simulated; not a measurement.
{"formula": "K5SiO4(OH)", "space_group": "C2/m", "property": "spin–orbit splittings at the band edges", "method": {"name": "r²SCAN with spin–orbit coupling", "program": "dft", "known_error": "In our tests on 11 semiconductors with no atom heavier than tellurium, r²SCAN's split-off energies were typically 5% under the measured ones (in Carrier and Wei, arXiv:cond-mat/0403409), while its gaps are usually too narrow, and its spin splittings have had only one test against measurement (Sakano et al., arXiv:1205.3005)."}, "notes": ["The bands, and so the gap, were made self-consistent with spin–orbit coupling, with no atom moved.", "The crystal has an inversion, which with time reversal keeps every level twofold, so no band's spins are split.", "Coordinates of k are in the reciprocal axes of the conventional cell.", "The remaining notes are on the crystal's structure and ground state.", "The gap in r²SCAN is typically 20 to 30% too narrow, by our tests."], "values": {"r²SCAN_gap_without_the_coupling_eV": 3.8, "r²SCAN_gap_with_the_coupling_eV": 3.8, "valence_top_at": "zone-boundary point k = (0, 1, 0)", "conduction_bottom_at": "Γ", "valence_spin_splitting_meV": 0, "valence_spin_splitting_coefficient_α_eV_Å": 0, "conduction_spin_splitting_meV": 0, "conduction_spin_splitting_coefficient_α_eV_Å": 0}, "structure": {"cell": {"a": 7.041, "b": 10.273, "c": 11.445, "beta": 106.68}, "sites": [["K", "4g", 0, 0.1908, 0], ["K", "4i", 0.2232, 0, 0.4655], ["K", "4i", 0.2897, 0, 0.8993], ["K", "8j", 0.1531, 0.2605, 0.3046], ["H", "4h", 0, 0.292, 0.5], ["Si", "4i", 0.3299, 0, 0.1976], ["O", "4h", 0, 0.1982, 0.5], ["O", "4i", 0.0982, 0, 0.2031], ["O", "4i", 0.4854, 0, 0.3358], ["O", "8j", 0.1277, 0.3697, 0.8759]], "relaxed_in": "r²SCAN", "starting_structure": "a guess, made by putting other elements into another crystal's structure, and relaxing or resizing it with learned potentials"}, "ground_state": {"method": "r²SCAN", "program": "dft", "energy_above_hull_meV_per_atom": 0, "magnetic_order": "none"}, "notes_on_the_results": {"notes": ["Without the coupling, neither edge is a threefold level that lies clear of the other bands, so no split-off energy is given."]}, "run_times": {"this_property": ["r²SCAN+SOC single point with band energies (24 atoms, 30 k-points, with a search for the band edges over many further k-points): 20 s on 16 vCPUs (AMD EPYC)."]}}